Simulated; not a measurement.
{"formula": "CrSnSbO6", "space_group": "P4_2nm", "property": "electric field gradients and quadrupole couplings", "method": {"name": "r²SCAN+U (U = 1 eV on Cr)", "program": "dft", "known_error": "In our tests on 74 crystals, none a known magnet or with a U, 83 quadrupole couplings lay typically 10% from the measured ones, but small ones can be far off, and in four salts with nearly degenerate d orbitals Fe's Mössbauer splittings were mostly 1.6 to 3 times too large."}, "notes": ["The gradients are for atoms at rest. Vzz is the tensor's principal value of largest size. A coupling is the size of eQVzz/h, for the isotope's tabulated quadrupole moment Q (Stone, IAEA, INDC(NDS)-0833, 2021). A site's number counts its element's sites in the structure's order.", "Spin–orbit coupling is left out, which can move the gradients at and beside Sn and Sb. In our tests it moved some heavy elements' by next to nothing, and Bi's in Bi₂Se₃ by over half.", "The gradients are those of the magnetic state, whose order, uneven filling of the orbitals or slight distortion can give a site a gradient or an asymmetry that the structure's symmetry forbids. Where it makes a site's atoms differ, the largest is given. An NQR line leaves out the hyperfine field of that order, which would split it.", "The remaining notes are on the crystal's structure and ground state.", "In our tests on oxides, the gap in r²SCAN with a U missed measured ones by 0.5 eV on average, and was about as often too wide as too narrow.", "r²SCAN+U can choose the wrong magnetic order, or give one to a crystal that really has none."], "structure": {"cell": {"a": 4.654, "c": 9.33}, "sites": [["Cr", "2a", 0, 0, 0], ["Sn", "2a", 0, 0, 0.3325], ["Sb", "2a", 0, 0, 0.666], ["O", "4c", 0.1884, 0.1884, 0.8322], ["O", "4c", 0.197, 0.197, 0.5044], ["O", "4c", 0.1973, 0.1973, 0.1627]], "relaxed_in": "r²SCAN+U (U = 1 eV on Cr)", "starting_structure": "a calculated one from the Materials Project"}, "values": {"sites": {"Cr": {"Vzz_1e21_V_per_m2": 1.29, "asymmetry": 0.38, "isotope": "53Cr", "quadrupole_coupling_size_MHz": 4.7, "highest_NQR_line_MHz": 2.41}, "Sn": {"Vzz_1e21_V_per_m2": 5.31, "asymmetry": 0.79}, "Sb": {"Vzz_1e21_V_per_m2": -4.72, "asymmetry": 0.59, "Vzz_axis": "along c", "isotope": "121Sb", "quadrupole_coupling_size_MHz": 62.0, "highest_NQR_line_MHz": 17.5}, "O1": {"Vzz_1e21_V_per_m2": -10.4, "asymmetry": 0.56, "isotope": "17O", "quadrupole_coupling_size_MHz": 6.46, "highest_NQR_line_MHz": 1.84}, "O2": {"Vzz_1e21_V_per_m2": -11.3, "asymmetry": 0.43, "isotope": "17O", "quadrupole_coupling_size_MHz": 6.99, "highest_NQR_line_MHz": 2.03}, "O3": {"Vzz_1e21_V_per_m2": -10.7, "asymmetry": 0.64, "isotope": "17O", "quadrupole_coupling_size_MHz": 6.61, "highest_NQR_line_MHz": 1.86}}}, "ground_state": {"method": "r²SCAN+U", "program": "dft", "energy_above_hull_meV_per_atom": 0, "magnetic_order": "antiferromagnetic"}, "notes_on_the_results": {"notes": ["By Löwdin's projections, Sb's p orbital along the axis of Vzz holds 0.57 electrons, and the two across it 0.58 each on average. These counts move charge from anions to cations, so they compare only between sites with like neighbours, and to about 0.03 electron. In our tests an imbalance of under 0.2 electron followed the gradient poorly."]}, "run_times": {"this_property": ["r²SCAN+U single point with electric field gradients (36 atoms, 96 k-points, spin-polarised): 54 s on 16 vCPUs (AMD EPYC).", "r²SCAN+U single point (36 atoms, 96 k-points, spin-polarised): 1.8 min on 16 vCPUs (AMD EPYC).", "Together these used 43 vCPU-minutes."]}}